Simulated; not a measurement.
{"formula": "BaEr2Se4", "space_group": "Pnma", "property": "effective masses", "method": {"name": "r²SCAN+rVV10 without spin–orbit coupling or phonons, as the bare bands' conductivity masses, averaged over each edge's carriers at 300 K", "program": "Our DFT code and BoltzTraP2 26.3.1", "known_error": "We have no test with 4f electrons in the core, and in our tests against HSE06 with spin–orbit coupling, r²SCAN's mean masses were 8% off for the electrons of 12 semiconductors and 13% off for the holes of nine, which were mostly too light."}, "notes": ["A carrier's mass is the harmonic mean over directions.", "The distance to the next band is the least at one k-point, among the states within 0.1 eV of the edge.", "Real 4f levels, which are left out, can lie within the gap, and then take the place of a band edge.", "The remaining notes are on the crystal's structure and ground state.", "Er is calculated as trivalent, with its 4f electrons held in the core, so their moment and levels are left out. Its PAW file is pslibrary's, regenerated with an added f projector that was set by agreement with VASP.", "The gap in r²SCAN+rVV10 is typically 20 to 30% too narrow, by our tests."], "values": {"electron_mass_mₑ": 0.46, "electron_masses_by_direction_mₑ": {"along b": 0.26, "along c": 0.59, "along a": 1.0}, "electron_density_of_states_mass_mₑ": 0.53, "effective_density_of_conduction_states_at_300_K_per_cm3": 9.6e+18, "conduction_bottom_at": "Γ", "distance_to_the_next_conduction_band_eV": 0.27, "hole_mass_mₑ": 0.71, "hole_masses_by_direction_mₑ": {"along a": 0.34, "along c": 1.4, "along b": 2.0}, "hole_density_of_states_mass_mₑ": 1.1, "effective_density_of_valence_states_at_300_K_per_cm3": 2.9e+19, "valence_top_at": "Γ", "distance_to_the_next_valence_band_eV": 0.03}, "structure": {"cell": {"a": 12.664, "b": 4.136, "c": 14.964}, "sites": [["Ba", "4c", 0.2403, 0.25, 0.1653], ["Er", "4c", 0.0633, 0.25, 0.3914], ["Er", "4c", 0.0796, 0.25, 0.9006], ["Se", "4c", 0.0855, 0.25, 0.5766], ["Se", "4c", 0.294, 0.25, 0.8398], ["Se", "4c", 0.3749, 0.25, 0.5252], ["Se", "4c", 0.4754, 0.25, 0.2832]], "relaxed_in": "r²SCAN+rVV10", "starting_structure": "a measured one from the Crystallography Open Database"}, "ground_state": {"method": "r²SCAN+rVV10", "program": "our DFT code", "energy_above_hull_meV_per_atom": 0, "magnetic_order_without_4f_moments": "none"}, "run_times": {"this_property": ["Our DFT code, r²SCAN+rVV10 single point with band energies, 6 runs (28 atoms, 12 k-points): from 29 s (bands at 24 k-points) to 3.3 min (bands at 320 k-points) on 16 vCPUs (AMD EPYC), summing to 12 min.", "Our DFT code, r²SCAN+rVV10 single point with band energies (28 atoms, 12 k-points, bands at 1 k-point): 35 s on 4 vCPUs (AMD EPYC).", "BoltzTraP2, band interpolation and Boltzmann transport (28 atoms, 9 bands, 544 irreducible k-points): 8 s on 4 vCPUs (AMD EPYC).", "Together these used 3.2 vCPU-hours."]}}